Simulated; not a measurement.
{"formula": "CaW2O(PO4)2", "space_group": "Pnma", "property": "relaxed structure and formation energy", "method": {"name": "r²SCAN+U (U = 3 eV on W)", "program": "dft", "known_error": "On oxides and halides with a U in our tests, it missed measured formation enthalpies by 0.03 eV per atom and volumes by 1% on average. Its competing phases and elements may have used any of our builds. Put on one zero, their energies agreed within 0.13 meV per atom in nine of ten, but about one magnetic run in fifty ended in another state."}, "notes": ["The values with spin–orbit coupling rest on a further run, with no atom moved and the spins started along c. All the others leave it out.", "The hull is built from a list of measured and predicted phases of these elements, in the same method. Most of those were relaxed by a learned potential and then loosely by DFT, which in a few left the potential's cell as it was.", "The energies of the metals with a U, and of O₂, F₂ and Cl₂, each have a shift that is fitted to measured formation enthalpies.", "A label such as W1 counts that element's sites, in the structure's order.", "The formation energy is relative to fcc Ca, W's fitted energy, black P (measured enthalpies usually start from red P or else from white P, which lies higher) and O₂'s fitted energy.", "Our list of phases has no other structure of this formula, so none was compared.", "A non-collinear magnetic order, of which none was calculated, may be lower.", "Its gap is called direct or indirect in the zone of the magnetic cell, which is twice as large as the crystal's primitive cell and folds its bands.", "The formation energy isn't corrected for spin–orbit coupling.", "The gap in r²SCAN+U may be too narrow, but a U on Mo or W can also open a gap in a crystal that is really a metal.", "The magnetic orders were compared without spin–orbit coupling, which is strong on W, and can change which is lowest.", "r²SCAN+U can choose the wrong magnetic order, or give one to a crystal that really has none."], "caution": "Some of these results are doubtful; see the notes after them.", "values": {"formation_energy_eV_per_atom": -2.428, "energy_above_hull_meV_per_atom": 60, "band_gap_eV": 3.02, "gap_is_direct": false, "least_direct_gap_eV": 3.03, "density_g_per_cm3": 5.7, "volume_Å3_per_atom": 12.78, "magnetic_order": "antiferromagnetic", "kind_of_order_is_decided_in_this_method": true, "net_moment_μB_per_formula_unit": 0.0, "band_gap_with_spin_orbit_eV": 2.98, "dimensions_of_bonding": 3, "is_polar": false, "nearest_neighbours_Å": {"P–O": 1.5, "W–O": 2.04, "Ca–O": 2.37}, "neighbours": {"Ca": "7 O at 2.37 to 2.70 Å", "W1 and W2": "6 O at 2.04 to 2.24 Å [WO₆ octahedron, uneven bonds, angles 67 to 122°]", "P1 and P2": "4 O at 1.50 to 1.57 Å", "O1": "3 W (1 at 2.04 and 2 at 2.09 Å) and 1 Ca at 2.70 Å", "O2, O3, O6 and O7": "1 P at 1.53 to 1.56 Å, 1 W at 2.14 to 2.24 Å and 1 Ca at 2.37 to 2.49 Å", "O4": "1 P at 1.57 Å and 2 W at 2.17 Å", "O5": "1 P at 1.50 Å and 1 W at 2.10 Å (P–O–W 149°)"}, "shortest_distances_of_other_pairs_Å": {"W–W": 3.34, "Ca–W": 3.6}, "lowest_mixture_of_other_formulas": [{"formula": "WO(PO4)", "space_group": "P2_12_12_1", "share_of_atoms": 0.5, "formation_energy_eV_per_atom": -2.329, "structure_is_from": "the Materials Project"}, {"formula": "Ca2P2O7", "space_group": "P4_1", "share_of_atoms": 0.393, "formation_energy_eV_per_atom": -3.098}, {"formula": "WO2", "space_group": "P4_2/mnm", "share_of_atoms": 0.054, "formation_energy_eV_per_atom": -1.988, "structure_is_from": "the Materials Project"}, {"formula": "W", "share_of_atoms": 0.054}], "energy_above_that_mixture_meV_per_atom": 60}, "structure": {"cell": {"a": 14.974, "b": 6.677, "c": 7.158}, "sites": [["Ca", "4c", 0.2173, 0.25, 0.0948], ["W", "4a", 0, 0, 0], ["W", "4c", 0.1232, 0.25, 0.6316], ["P", "4c", 0.309, 0.25, 0.593], ["P", "4c", 0.4252, 0.25, 0.1218], ["O", "4c", 0.0659, 0.25, 0.8898], ["O", "4c", 0.2389, 0.25, 0.4324], ["O", "4c", 0.2499, 0.25, 0.7704], ["O", "4c", 0.4783, 0.25, 0.3115], ["O", "4c", 0.4901, 0.25, 0.9621], ["O", "8d", 0.1343, 0.5588, 0.0905], ["O", "8d", 0.1381, 0.5687, 0.6206]], "relaxed_in": "r²SCAN+U (U = 3 eV on W)", "before_relaxation": {"source": "a calculated one from the Materials Project", "space_group": "Pnma", "cell": {"a": 15.145, "b": 6.777, "c": 7.44}, "sites": [["Ca", "4c", 0.222, 0.25, 0.1017], ["W", "4a", 0, 0, 0], ["W", "4c", 0.1239, 0.25, 0.6323], ["P", "4c", 0.3095, 0.25, 0.602], ["P", "4c", 0.4271, 0.25, 0.1297], ["O", "4c", 0.0619, 0.25, 0.882], ["O", "4c", 0.2411, 0.25, 0.4425], ["O", "4c", 0.2504, 0.25, 0.7744], ["O", "4c", 0.4764, 0.25, 0.3175], ["O", "4c", 0.4949, 0.25, 0.9824], ["O", "8d", 0.1344, 0.5581, 0.1003], ["O", "8d", 0.1366, 0.5705, 0.6238]]}}, "notes_on_the_results": {"notes": ["DFT reaches this structure both by itself and after a learned potential has taken the relaxation's first steps. No distortion of lower symmetry was looked for, except any that an order of spins or orbitals brings, so the crystal may be unstable against one.", "Through its 7 O, Ca shares edges with 3 W and 1 P, and corners with 3 W and 4 P. Through its 6 O, W1 shares edges with 2 Ca and 2 W, and corners with 2 W (W–O–W 123°) and 4 P. Through its 6 O, W2 shares edges with 1 Ca and 1 P, and corners with 3 Ca, 2 W (W–O–W 123°) and 3 P. Through its 4 O, P1 shares an edge with 1 W, and corners with 4 Ca and 2 W. Through its 4 O, P2 shares an edge with 1 Ca, and corners with 5 W.", "The lowest calculated mixture of competing phases rests on the fitted energy of W, with which that metal's compounds are usually off by 0.1 eV for each of its atoms, and seldom by over 0.3. Alloys and other metal-rich compounds of W are left out in r²SCAN+U, and one of them might lower the mixture.", "In rougher runs, whose k-points may differ, another magnetic order lies only 1.2 meV per W above the one that is given, and has a gap in r²SCAN+U that is about 0.3 eV narrower.", "In its magnetic order, a distortion strains the crystal by up to 0.2% and shifts atoms by up to 0.05 Å, which is averaged out in the structure that is given.", "Occupations of the d shells' natural orbitals, out of 1 for each spin, with U = 3 eV on W: W1, majority 0.99, 0.98, 0.96, 0.28, 0.23 and minority 0.26, 0.21, 0.11, 0.08, 0.07; W2, majority 0.99, 0.98, 0.96, 0.27, 0.24 and minority 0.24, 0.22, 0.10, 0.09, 0.08.", "A U works against bonds between atoms of Mo or W, and favours moments in their place. In our tests the U stretched the Mo–Mo pairs of four halides 0.6 to 0.7 Å beyond their measured lengths, which r²SCAN alone missed by 0.2 to 0.3. It stretched two other crystals' by 0.2, and left several as they were. In this crystal, atoms of Mo or W have moments, and their polyhedra share edges or faces. Not all such neighbours really bond. But if these do, their moments, their couplings and the gap may be false, and a form with shorter bonds may be more stable. An oxide may also seem much more stable than it is: of 36 with such moments, the U lowered the energy above the hull in 28, and by over 100 meV per atom in 11."]}, "run_times": {"relaxation_and_ground_state": ["The learned potential PET-MAD, first guess at the structure, which DFT may not use (56 atoms): 26 s on 4 vCPUs (AMD EPYC).", "r²SCAN+U single point, 78 runs (spin-polarised): from 10 s (56 atoms, 18 k-points, light settings) to 6.2 min (112 atoms, 32 k-points) on 16 vCPUs, summing to 71 min.", "r²SCAN+U single point, 2 runs (56 atoms, 18 k-points, light settings): 36 to 76 s each on 4 vCPUs (Intel Xeon).", "r²SCAN+U search for the lowest filling of the orbitals, 2 runs (56 atoms, 4 k-points, spin-polarised, light settings): 13 to 34 min each on 4 vCPUs (Intel Xeon).", "r²SCAN+U relaxation, 8 runs (spin-polarised): from 23 s (56 atoms, 18 k-points, 6 steps) to 3.3 min (112 atoms, 8 k-points, 6 steps) on 16 vCPUs, summing to 12 min.", "r²SCAN+U single point with band energies, 3 runs (112 atoms, spin-polarised): from 99 s (4 k-points, bands at 11 k-points) to 13 min (36 k-points, bands at 28 k-points) on 16 vCPUs (Intel Xeon), summing to 25 min.", "r²SCAN+U+SOC single point with band energies (112 atoms, 4 k-points, bands at 11 k-points): 4.7 min on 16 vCPUs (AMD EPYC).", "Together these used 33 vCPU-hours."]}}